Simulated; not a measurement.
{"formula": "Fe2Pd4Au3", "space_group": "C2/m", "property": "orbital make-up of the electronic states", "method": {"name": "r²SCAN, with Löwdin's projections of the states", "program": "our DFT code", "known_error": "In our tests on 61 crystals, our DFT code and VASP agreed within 0.05 eV on a centre and 1 point on a share nine times in ten, but another choice of orbitals often changes a share by 10 to 60% of itself, and typically moves a centre by 0.1 eV, or by 0.3 for an early metal's d and 0.7 for a metal's p."}, "notes": ["Our DFT code projects the states on free atoms' orbitals, made orthogonal by Löwdin's method, and our own script averages over energy, so counts and shares are approximate.", "A shell's centre is the mean energy of the middle 80% of its filled states, over all its element's atoms, and its marks are the means around their 10% and 90% points. Its count includes its share of the bonds, so a formally empty shell has one too.", "Energies are from the Fermi level, and states are counted down to −12 eV. A shell may have gaps between its marks, so its centre is a mean and needn't be a level. Weight in a distant band can pull a mark far out, and the centre too.", "Densities of states are of both spins, and are converged to about 5%, except beside narrow peaks and in dips. Those at the Fermi level are averaged over about 0.1 eV, so beside a steep edge they take in its tail.", "The rest of the states lies in shells that aren't named, such as most elements' outer s, or in no orbital, as between the atoms. Most metals' empty p shells aren't projected on, so their neighbours' counts and shares take in part of that weight.", "These states are calculated without spin–orbit coupling, which would split Au 5d.", "The remaining notes are on the crystal's structure and ground state.", "r²SCAN puts the magnetic metals Cr, Fe and Co too low in energy beside many of their compounds, so one that has been made can seem unstable, most of all where that element is among its competing phases.", "r²SCAN can give a metal moments that are too large, or that the real one lacks, and can choose the wrong order."], "values": {"filled_shells": {"Fe 3d": {"electrons_per_atom": 6.4, "centre_eV": -3.62, "lower_mark_eV": -5.5, "upper_mark_eV": -0.9}, "Pd 4d": {"electrons_per_atom": 9.4, "centre_eV": -2.75, "lower_mark_eV": -5.1, "upper_mark_eV": -1.0}, "Au 5d": {"electrons_per_atom": 9.7, "centre_eV": -4.61, "lower_mark_eV": -6.3, "upper_mark_eV": -2.1}}, "states_at_the_fermi_level_per_eV_per_atom": 0.65, "mean_states_per_eV_per_atom_in_ranges_from_the_fermi_level": {"−1.5 to 0 eV": 0.92, "−0.3 to 0 eV": 0.66, "0 to 0.3 eV": 0.62, "0 to 1.5 eV": 0.69}, "shares_at_the_fermi_level_percent": {"Fe 3d": 41, "Pd 4d": 29, "Au 5d": 6, "the rest": 24}, "states_at_the_fermi_level_per_eV_per_atom_of_its_element": {"Fe 3d": 1.21, "Pd 4d": 0.42, "Au 5d": 0.12}}, "structure": {"cell": {"a": 9.218, "b": 2.811, "c": 11.594, "beta": 113.53}, "sites": [["Fe", "4i", 0.4487, 0, 0.7799], ["Pd", "4i", 0.2131, 0, 0.8853], ["Pd", "4i", 0.3163, 0, 0.3242], ["Au", "2a", 0, 0, 0], ["Au", "4i", 0.1026, 0, 0.437]], "relaxed_in": "r²SCAN", "starting_structure": "a calculated one from the Alexandria database"}, "ground_state": {"method": "r²SCAN", "program": "our DFT code", "energy_above_hull_meV_per_atom": 68, "magnetic_order": "ferromagnetic"}, "notes_on_the_results": {"notes": ["Within 1.5 eV of the Fermi level the density of states, per eV and atom and averaged over about 0.1 eV, is highest (1.64) at the lower end of that range. Within 1.5 eV of the Fermi level it is lowest (0.52) at +1.45 eV."]}, "run_times": {"this_property": ["Our DFT code, r²SCAN single point with density of states (9 atoms, 13×13×13 k-mesh, 24×24×24 k-mesh for the density of states, spin-polarised): 6.8 min on 16 vCPUs (AMD EPYC)."]}}